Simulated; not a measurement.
{"formula": "NiMnCr2O6", "space_group": "R3", "property": "phonon spectrum", "method": {"name": "harmonic phonons by finite displacements in r²SCAN+U", "program": "The DFT code for the forces and phonopy 4.13 for the interpolation, with our own scripts for the force constants and sums", "known_error": "In our tests of r²SCAN on magnetic insulators, mostly with a U, the highest optical frequency at Γ, without any longitudinal shift, was typically 1% from the measured one and at worst 35% (17 crystals), and the entropy, which lacks the spins' part, up to 22% too low (4)."}, "notes": ["The force constants are from frozen waves at 8 distinct wavevectors, on a superlattice that is at least 14 Å across.", "The LO–TO splitting is from Born charges and ε∞ found by perturbation theory with PBEsol+U, on the crystal as relaxed in PBEsol+U, with a U of 2.8 eV on Cr, 3.9 eV on Mn and 6.2 eV on Ni, so the longitudinal modes and the highest frequency are less sure than the rest.", "The sums over the modes are given whether or not the crystal survives to each temperature, and leave out anharmonicity, thermal expansion and the spins' part.", "The forces are those of its calculated ferrimagnetic order at 0 K.", "An instability between the calculated wavevectors could be missed, as could a weak one to a uniform strain.", "The Debye temperature is that of a Debye spectrum with the same mean frequency, and can lie far from the usual one, which rests on the sound waves.", "The dispersion's lines are in the reciprocal axes of the conventional cell, and run from Γ up to the wave that doubles the primitive cell. A point with * is interpolated, which is least sure for the lowest branches, and can make a real mode imaginary. At ζ = 0 the longitudinal modes have their shift for that direction.", "Wavevectors q are in the reciprocal axes of the conventional cell.", "The remaining notes are on the crystal's structure and ground state.", "In our tests on oxides, the gap in r²SCAN with a U missed measured ones by 0.5 eV on average, and was about as often too wide as too narrow.", "r²SCAN+U can choose the wrong magnetic order, or give one to a crystal that really has none."], "structure": {"cell": {"a": 4.967, "c": 13.511}, "sites": [["Ni", "3a", 0, 0, 0], ["Mn", "3a", 0, 0, 0.4914], ["Cr", "3a", 0, 0, 0.2943], ["Cr", "3a", 0, 0, 0.7985], ["O", "9b", 0.0098, 0.2988, 0.3969], ["O", "9b", 0.0235, 0.6753, 0.5582]], "relaxed_in": "r²SCAN+U (U = 2.4 eV on Ni, 1.7 eV on Mn and 1 eV on Cr)", "starting_structure": "a calculated one from the Alexandria database"}, "values": {"has_imaginary_modes": false, "highest_frequency_cm-1": 683, "optical_frequencies_at_gamma_cm-1": [212, 250, 250, 293, 309, 309, 344, 344, 377, 402, 402, 420, 438, 438, 453, 499, 499, 524, 535, 535, 541, 579, 579, 610, 610, 625, 656], "frequencies_at_zone_boundary_cm-1": {"q = (0, 1/2, 1)": [152, 171, 196, 210, 217, 236, 250, 264, 289, 316, 348, 377, 384, 405, 419, 435, 447, 458, 491, 516, 533, 544, 548, 561, 587, 596, 615, 622, 648, 658], "q = (0, 0, 3/2)": [159, 159, 178, 178, 199, 249, 267, 305, 305, 336, 371, 371, 405, 405, 410, 436, 436, 439, 499, 499, 532, 532, 552, 584, 584, 603, 603, 620, 654, 683], "q = (1/2, 0, 1/2)": [160, 167, 168, 181, 213, 250, 289, 290, 305, 313, 351, 362, 386, 390, 418, 426, 459, 464, 487, 502, 526, 534, 543, 567, 583, 594, 622, 640, 653, 677]}, "dispersion_cm-1": {"(ζ, 0, 0)": {"ζ = 0": [0, 0, 0, 212, 251, 253, 293, 309, 310, 344, 344, 377, 402, 403, 420, 438, 438, 453, 499, 500, 524, 535, 541, 574, 579, 608, 610, 625, 653, 656], "ζ = 3/4": [132, 140, 194, 211, 221, 224, 267, 283, 295, 350, 356, 371, 390, 403, 411, 429, 449, 457, 497, 505, 527, 540, 545, 578, 584, 600, 607, 629, 653, 670], "ζ = 3/2": [152, 171, 196, 210, 217, 236, 250, 264, 289, 316, 348, 377, 384, 405, 419, 435, 447, 458, 491, 516, 533, 544, 548, 561, 587, 596, 615, 622, 648, 658]}, "(ζ, ζ, 0)": {"ζ = 0": [0, 0, 0, 212, 251, 253, 293, 309, 310, 344, 344, 377, 402, 403, 420, 438, 438, 453, 499, 500, 524, 535, 541, 574, 579, 608, 610, 625, 653, 656], "ζ = 1/3*": [165, 176, 184, 195, 207, 236, 249, 283, 316, 324, 346, 359, 385, 400, 412, 433, 456, 464, 485, 513, 528, 535, 548, 565, 578, 593, 616, 635, 653, 668], "ζ = 1/2": [152, 171, 196, 210, 217, 236, 250, 264, 289, 316, 348, 377, 384, 405, 419, 435, 447, 458, 491, 516, 533, 544, 548, 561, 587, 596, 615, 622, 648, 658]}, "(0, 0, ζ)": {"ζ = 0": [0, 0, 0, 212, 251, 251, 298, 309, 309, 344, 344, 391, 402, 402, 428, 438, 438, 456, 499, 499, 535, 535, 541, 579, 579, 610, 610, 623, 638, 656], "ζ = 3/4*": [86, 92, 140, 215, 224, 231, 284, 299, 306, 364, 364, 379, 395, 406, 406, 436, 440, 455, 499, 501, 532, 535, 547, 581, 582, 602, 611, 621, 645, 672], "ζ = 3/2": [159, 159, 178, 178, 199, 249, 267, 305, 305, 336, 371, 371, 405, 405, 410, 436, 436, 439, 499, 499, 532, 532, 552, 584, 584, 603, 603, 620, 654, 683]}}, "density_of_states": {"bin_width_cm-1": 40, "percent_of_modes": [0, 0, 1, 3, 7, 7, 6, 6, 6, 9, 8, 7, 7, 10, 9, 7, 7, 0]}, "mean_frequency_cm-1": 416, "mean_frequency_by_element_cm-1": {"Ni": 229, "Mn": 346, "Cr": 323, "O": 491}, "debye_temperature_of_the_mean_frequency_K": 799, "widest_gap_cm-1": 18, "branch_groups": [{"branches": 18, "range_cm-1": [0, 465], "kinetic_energy_percent": {"O": 40, "Cr": 30, "Ni": 16, "Mn": 14}}, {"branches": 2, "range_cm-1": [483, 517], "kinetic_energy_percent": {"O": 90}}, {"branches": 3, "range_cm-1": [524, 555], "kinetic_energy_percent": {"O": 85}}, {"branches": 7, "range_cm-1": [561, 683], "kinetic_energy_percent": {"O": 91}}], "zero_point_energy_meV_per_atom": 77.5, "vibrational_free_energy_meV_per_atom": {"50 K": 77, "100 K": 77, "200 K": 72, "298 K": 61, "600 K": -7, "1000 K": -152}, "vibrational_entropy_J_per_K_mol_atoms": {"50 K": 0.3, "100 K": 2.0, "200 K": 7.8, "298 K": 13.9, "600 K": 28.4, "1000 K": 40.4}, "isochoric_heat_capacity_J_per_K_mol_atoms": {"50 K": 0.9, "100 K": 4.6, "200 K": 12.8, "298 K": 17.8, "600 K": 22.8, "1000 K": 24.1}, "isochoric_specific_heat_at_298_K_J_per_g_K": 0.566, "mean_on_site_force_constant_N_per_m": {"Ni": 208, "Mn": 455, "Cr": 365, "O": 243}, "rms_displacement_along_one_axis_at_298_K_Å": {"Ni": 0.06, "Mn": 0.05, "Cr": 0.052, "O": 0.063}, "rms_displacement_along_one_axis_at_0_K_Å": {"Ni": 0.038, "Mn": 0.033, "Cr": 0.035, "O": 0.049}, "rms_displacement_by_axis_at_298_K_Å": {"Ni": {"c": 0.063, "perpendicular to c": 0.059}, "Mn": {"c": 0.051, "perpendicular to c": 0.05}, "Cr": {"c": 0.053, "perpendicular to c": 0.052}, "O": {"c": 0.065, "perpendicular to c": 0.062}}}, "ground_state": {"method": "r²SCAN+U", "program": "dft", "energy_above_hull_meV_per_atom": 9, "magnetic_order": "ferrimagnetic"}, "notes_on_the_results": {"notes": ["The optical frequencies at Γ are without the shift of the longitudinal modes, which takes none above the highest.", "The zone's boundary is listed only where a wave doubles the cell. The softest mode there has 37% of its kinetic energy on Ni, 29% on Cr, 22% on O and 11% on Mn. Ni moves furthest."]}, "run_times": {"this_property": ["r²SCAN+U single point, 213 runs (spin-polarised): from 9 s (10 atoms, 288 k-points) to 4.7 min (40 atoms, 72 k-points) on 16 vCPUs, summing to 7.1 h.", "PBEsol+U single point, 2 runs (10 atoms, spin-polarised): 8 s (98 k-points) and 24 s (432 k-points) on 4 vCPUs (AMD EPYC).", "PBEsol+U relaxation (10 atoms, 98 k-points, spin-polarised, 6 steps): 15 s on 4 vCPUs (AMD EPYC).", "PBEsol+U single point with band energies (10 atoms, 432 k-points, bands at 115 k-points, spin-polarised): 13 s on 16 vCPUs (AMD EPYC).", "PBEsol+U single point with band energies (10 atoms, 432 k-points, bands at 37 k-points, spin-polarised): 26 s on 4 vCPUs (AMD EPYC).", "PBEsol+U DFPT permittivity and Born charges with their ground state (10 atoms, 245 k-points, further k-points of its own for the field's response, spin-polarised): 28 s on 16 vCPUs (AMD EPYC).", "phonopy, phonon spectrum and thermal properties from given force constants (10 atoms): 5 s on 4 vCPUs (Intel Xeon).", "phonopy, phonon density of states from given force constants (10 atoms): 3 s on 4 vCPUs (Intel Xeon).", "phonopy, phonon dispersion from given force constants (10 atoms): 2 s on 4 vCPUs (Intel Xeon).", "Together these used 113 vCPU-hours."]}}